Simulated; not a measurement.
{"formula": "Sr2GaNbO6", "space_group": "C2/m", "property": "spin–orbit splittings at the band edges", "method": {"name": "r²SCAN with spin–orbit coupling", "program": "dft", "known_error": "In our tests on 11 semiconductors with no atom heavier than tellurium, r²SCAN's split-off energies were typically 5% under the measured ones (in Carrier and Wei, arXiv:cond-mat/0403409), while its gaps are usually too narrow, and its spin splittings have had only one test against measurement (Sakano et al., arXiv:1205.3005)."}, "notes": ["The bands, and so the gap, were made self-consistent with spin–orbit coupling, with no atom moved.", "The crystal has an inversion, which with time reversal keeps every level twofold, so no band's spins are split.", "The remaining notes are on the crystal's structure and ground state.", "In a wide-gap oxide of Ti, V, Nb, Ta, Mo or W, the gap in r²SCAN is typically 0 to 15% below the measured edge of absorption, by our tests."], "structure": {"cell": {"a": 9.652, "b": 5.574, "c": 5.593, "beta": 125.4}, "sites": [["Sr", "4i", 0.2503, 0, 0.7516], ["Ga", "2a", 0, 0, 0], ["Nb", "2d", 0, 0.5, 0.5], ["O", "4i", 0.2499, 0, 0.2887], ["O", "8j", 0.0199, 0.2498, 0.7699]], "relaxed_in": "r²SCAN", "starting_structure": "a calculated one from the Alexandria database"}, "values": {"r²SCAN_gap_without_the_coupling_eV": 3.9, "r²SCAN_gap_with_the_coupling_eV": 3.88, "valence_top_at": "Γ", "conduction_bottom_at": "Γ", "valence_spin_splitting_meV": 0, "valence_spin_splitting_coefficient_α_eV_Å": 0, "conduction_split_off_energy_eV": 0.1, "conduction_spin_splitting_meV": 0, "conduction_spin_splitting_coefficient_α_eV_Å": 0}, "measured": ["Measured on Sr2GaNbO6 (I4/m): band gap 3.8 eV (powder, diffuse reflectance)."], "ground_state": {"method": "r²SCAN", "program": "dft", "energy_above_hull_meV_per_atom": 0, "magnetic_order": "none"}, "notes_on_the_results": {"notes": ["Without the coupling, the valence edge at Γ has three levels within 106 meV. With it, the second pair of levels there lies 61 meV lower than the first, and the third 108 meV lower. The closest fit to one threefold level has a split-off energy of 17 meV. That doesn't count as a value, since unrelated levels can fit so small an energy by chance.", "Without the coupling, the conduction edge at Γ has three levels within 47 meV. With it, the second pair of levels there lies 32 meV higher than the first, and the third 124 meV higher. That fits one threefold level which the crystal field has split, with a split-off energy of 103 meV, though the levels' orbitals weren't examined.", "The remaining notes are on the crystal's structure and ground state.", "The crystal's relaxation began in space group P2_1/c with 20 atoms in the primitive cell, and ended within 0.03 Å of the higher symmetry of space group C2/m."]}, "run_times": {"this_property": ["r²SCAN+SOC single point with band energies (10 atoms, 4×4×4 k-mesh, with a search for the band edges over many further k-points): 9 s on 16 vCPUs (AMD EPYC)."]}}